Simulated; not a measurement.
{"formula": "LaTe2", "space_group": "Pma2", "property": "plasma frequency and Fermi velocity", "method": {"name": "r²SCAN+rVV10", "program": "The DFT code and BoltzTraP2 26.3.1", "known_error": "In our tests on 28 metals, its plasma frequencies missed the measured ones by 13% in the median and were mostly too high, most of all in the magnets Fe and FeSn, at 1.7 and 2.6 times the measured."}, "notes": ["BoltzTraP2 interpolated the bands from 4541 irreducible k-points. The sums over the Fermi surface are at 300 K, without spin–orbit coupling. The plasma frequency is Drude's, unscreened. All electrons are taken to have one mean free path λ, which isn't calculated. Correlations that make electrons heavier are left out.", "The remaining notes are on the crystal's structure and ground state.", "A measured crystal that otherwise matches it is reported with a distortion to a lower symmetry, which the calculated one lacks."], "caution": "Some of these results are doubtful; see the notes after them.", "structure": {"cell": {"a": 9.173, "b": 4.559, "c": 9.192}, "sites": [["La", "2a", 0, 0, 0], ["La", "2c", 0.25, 0.4763, 0.4528], ["Te", "2a", 0, 0, 0.36], ["Te", "2b", 0, 0.5, 0.7276], ["Te", "2c", 0.25, 0.494, 0.093], ["Te", "2c", 0.25, 0.9426, 0.7262]], "relaxed_in": "r²SCAN+rVV10", "starting_structure": "a calculated one from the Materials Project"}, "values": {"plasma_frequency_eV": 1.16, "rms_fermi_velocity_1e5_m_per_s": 4.15, "resistivity_times_mean_free_path_1e-16_ohm_m2": 174, "lowest_plasma_frequency_eV": 0.37, "highest_plasma_frequency_eV": 1.6, "resistivity_times_mean_free_path_along_best_axis_1e-16_ohm_m2": 99.8, "resistivity_times_mean_free_path_along_worst_axis_1e-16_ohm_m2": 996}, "ground_state": {"method": "r²SCAN+rVV10", "program": "dft", "energy_above_hull_meV_per_atom": 0, "magnetic_order": "none"}, "notes_on_the_results": {"notes": ["The plasma frequency is 1.60 eV along a, 1.18 along b and 0.37 along c, with a root mean square of 1.16.", "The resistivity times λ is 99.8 × 10⁻¹⁶ Ω m² along a, 161 along b and 996 along c, with a harmonic mean of 174.", "In this method it has few carriers, whose number rests on a slight overlap of the bands, so these figures are only rough.", "The remaining notes are on the crystal's structure and ground state.", "The ground state's bands, in r²SCAN+rVV10, touch or overlap only slightly, and that functional can close a real gap."]}, "run_times": {"this_property": ["r²SCAN+rVV10 single point with band energies, 14 runs (12 atoms, 72 k-points): from 16 s (bands at 46 k-points) to 2.8 min (bands at 1,514 k-points) on 16 vCPUs (AMD EPYC), summing to 18 min.", "BoltzTraP2, band interpolation and Boltzmann transport, 5 runs (12 atoms): from 3 s (5 bands, 46 irreducible k-points) to 17 s (5 bands, 1,646 irreducible k-points) on 4 vCPUs (AMD EPYC), summing to 33 s.", "BoltzTraP2, band interpolation and Boltzmann transport (12 atoms, 5 bands, 4,541 irreducible k-points): 83 s on 32 vCPUs (AMD EPYC).", "Together these used 5.6 vCPU-hours."]}}